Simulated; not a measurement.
{"formula": "Ag3OsCl2F6", "space_group": "C2/m", "property": "Bader charges", "method": {"name": "r²SCAN, with Bader's analysis of the density", "program": "our DFT code", "known_error": "In our tests on over 100 crystals, our DFT code's and VASP's mean charges of an element differed by 0.01 e in the median, and by about 0.3 e at most, in perchlorates, where our DFT code's match a calculation with all the electrons."}, "notes": ["Sites are numbered by element in the order of the structure's list, and are given only where an element's atoms differ by 0.05 e or more.", "A Bader charge is not an oxidation state: in a salt it's usually smaller, and in an alloy it also counts how the atoms share the space.", "Our own script averages the atoms' charges, and gives any maximum of the density on a bond between two like atoms of a non-metal or metalloid to those atoms.", "The values leave out spin–orbit coupling.", "The remaining notes are on the crystal's structure and ground state.", "With spin–orbit coupling a gap in r²SCAN is usually too narrow, so it needn't be nearer the real one than the gap without.", "The magnetic orders were compared without spin–orbit coupling, which is strong on Os, and can change which is lowest.", "r²SCAN can choose the wrong magnetic order, or give one to a crystal that really has none."], "caution": "The crystal's structure or ground state is in some doubt; see the notes after the results.", "values": {"mean_charges_e": {"Ag": 0.7, "Os": 2.71, "Cl": -0.54, "F": -0.62}, "charges_of_unlike_sites_e": {"Ag1": 0.74, "Ag2": 0.68}, "mean_basin_volumes_Å3": {"Ag": 21.4, "Os": 10.6, "Cl": 27.6, "F": 13.9}}, "structure": {"cell": {"a": 13.401, "b": 6.974, "c": 4.568, "beta": 92.09}, "sites": [["Ag", "2a", 0, 0, 0], ["Ag", "4f", 0.25, 0.25, 0.5], ["Os", "2d", 0, 0.5, 0.5], ["Cl", "4i", 0.1817, 0, 0.1661], ["F", "4i", 0.3865, 0, 0.7342], ["F", "8j", 0.063, 0.3045, 0.7277]], "relaxed_in": "r²SCAN", "starting_structure": "a calculated one from the Alexandria database"}, "ground_state": {"method": "r²SCAN", "program": "our DFT code", "energy_above_hull_meV_per_atom": 4, "magnetic_order": "antiferromagnetic"}, "notes_on_the_results": {"notes": ["The remaining notes are on the crystal's structure and ground state.", "Without a U, the gap in r²SCAN of a compound with moments on an open d shell can be several times too narrow."]}, "run_times": {"this_property": ["Our DFT code, r²SCAN single point with Bader charges (24 atoms, 96 k-points, spin-polarised): 40 s on 16 vCPUs (Intel Xeon)."]}}